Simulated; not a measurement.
{"formula": "Ba8PdGa2", "space_group": "C2/m", "property": "magnetic ground state among collinear orders", "method": {"name": "r²SCAN", "program": "dft", "known_error": "On metals with no moment on V to Ni or in an f shell in our tests, it told rightly whether a magnet has a net moment or is an antiferromagnet in 4 of 7, gave moments to 7 of 18 that have no magnetic order, and made weak magnets' moments several times too large. Its competing phases and elements may have used any of our builds. Put on one zero, their energies agreed within 0.13 meV per atom in nine of ten, but about one magnetic run in fifty ended in another state."}, "notes": ["The moments are spins alone, and a site's is that within a sphere whose radius is about 0.4 of its atom's shortest bond.", "A label such as Ba1 counts that element's sites, in the structure's order."], "caution": "Some of these results are doubtful; see the notes after them.", "values": {"magnetic_order": "antiferromagnetic", "kind_of_order_is_decided_in_this_method": true, "net_moment_μB_per_formula_unit": 0.0, "site_moments_μB": {"Ba1": [0.04, -0.04], "Ba3": [0.05, -0.05], "Ga": [0.11, -0.11]}, "list_of_orders": [{"order": "the ground state's order", "energy_meV_per_magnetic_atom": -17.9}, {"order": "weak moments", "energy_meV_per_magnetic_atom": -1.6}, {"order": "parallel spins", "energy_meV_per_magnetic_atom": 8.7}, {"order": "no moments", "energy_meV_per_magnetic_atom": 37}]}, "structure": {"cell": {"a": 21.448, "b": 5.648, "c": 7.963, "beta": 103.29}, "sites": [["Ba", "4i", 0.0923, 0, 0.4197], ["Ba", "4i", 0.1616, 0, 0.9617], ["Ba", "4i", 0.2844, 0, 0.6821], ["Ba", "4i", 0.4607, 0, 0.1916], ["Pd", "2a", 0, 0, 0], ["Ga", "4i", 0.3105, 0, 0.2769]], "relaxed_in": "r²SCAN", "starting_structure": "a calculated one from the Alexandria database"}, "ground_state": {"method": "r²SCAN", "program": "dft", "energy_above_hull_meV_per_atom": 43}, "notes_on_the_results": {"notes": ["By their coarse meshes of k-points, the list's energies can be several meV off.", "Spins are opposed in all of the Ga–Ga pairs at 5.38 Å and in none at 5.62 Å. The spins form (001) layers 3.5 to 4.3 Å apart, two up and two down. Only some starts reach its moments, and DFT often gives such a metal moments that the real one lacks, so this one's may not be real.", "This is the lowest state found from seven collinear starts. The list's distances and energies, per Ga, are from rougher runs with fewer k-points, on the structure relaxed from parallel spins. With the two compared states relaxed and with the full k-points, this state lies 20 meV per Ga below the state with weak moments."]}}